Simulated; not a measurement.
{"material": "amorphous Si₀.₆Sc₀.₄O₁.₈ on Ge", "family": "amorphous insulators on silicon, germanium and other cubic channels", "design": {"channel": "Ge", "host": "Si", "guest": "Sc", "share": 0.4, "nitrogen": 0}, "what": "one periodic stack of amorphous Si₀.₆Sc₀.₄O₁.₈ and Ge(001), with two interfaces", "formula": "Sc20Ge88O106Si30", "method": "A stack is periodic, with two abrupt interfaces on Ge(001), and has no native oxide, interlayer, hydrogen or fixed charge. The insulator has just enough extra anions to take the electrons of the faces' cut bonds. The insulator was melted and quenched between the faces by the learned potential PET-MAD, with every mass set to 25 u, under restraints that keep the channel whole, its back bonds free of anions, the anions apart and the film unpolarised. Then r²SCAN relaxed it for up to about eight steps at one k-point, with the channel's inner planes held, and lined up the two sides by the potentials at their atoms. The insulator's edges are medians over 6 cells of the glass alone, which PET-MAD quenched and r²SCAN relaxed. They are from PBE0 with 1/ε∞ of exact exchange, in one snapshot of PET-MAD's zero-point and 300 K vibrations. The channel's edges are HSE06's at r²SCAN's lattice, with the valence edge raised as spin–orbit coupling raises r²SCAN's. The code is our DFT code, but for the channel's lattice and spin–orbit shift and the glass's ε∞, which are VASP's.", "check_against_measurements": {"summary": "This method failed its check, against internal photoemission from one group on 12 channels and photoemission from seven groups on silicon. Between channels, a change in the insulator's conduction edge over the channel's valence edge was 0.68 eV off (root mean square), where 0.5 was allowed and predicting no change gives 0.70. A change of insulator was 0.69 eV off for electrons, against 0.64, and 0.87 for holes, against 0.92. Without silica, both were about twice as far off as predicting no change. Against internal photoemission, the conduction edges of insulators other than silica lay 0.5 eV too low on silicon, on average, and 0.5 eV too high on germanium. Barriers for holes were 0.7 eV too high on average, and Al₂O₃'s and HfO₂'s on silicon 0.9 to 2.3 eV too high. Nine of the alloy channels weren't compared, SiGe among them. The channel's gap, which the barrier for electrons subtracts, is unchecked, as are the density, the permittivity and the bonds.", "properties": {}}, "caveats": ["The potential feels no long-range field, and it sets where the ions near the interface end up, and so the interface's dipole. Melting eight pairs again in r²SCAN moved their mean barriers by up to 0.7 eV, and the standard errors leave that out.", "A stack has a gap if r²SCAN gives it over 0.3 eV at its one k-point. The others are averaged in, and the mean is unsound if they are the majority.", "By our own rule, a cell is partly crystallised if its cations' strongest Bragg peak is over half a perfect crystal's. Glassy ones have 0.15 to 0.4 of it, and some lie between.", "The hybrid's gaps of these glasses can miss those of real films by about 2 eV either way. Silica's is 9.9 eV against a measured 8.9 (Afanas'ev and Stesmans, 2000)."], "this_stack": {"electron_barrier_ev": 3.855, "hole_barrier_ev": 3.38, "r2scan_gap_at_one_k_point_ev": 0.421}, "mean_of_all_stacks": {"electron_barrier_ev": 3.606, "hole_barrier_ev": 3.629, "percent_with_a_gap": 90.0}, "partly_crystallised": false, "strongest_bragg_peak_of_the_cations": 0.159, "mean_atom_of_the_channel_faces": {"bonds_to_insulator_anions": 2.062, "bonds_to_insulator_cations": 0.0, "bonds_along_the_face": 0.0, "share_with_under_four_bonds": 0.062}, "largest_force_left_ev_angstrom": 0.088, "quench_ps": 13.8, "structure_from_learned_potential": {"lattice_angstrom": [[11.361, 0.0, 0.0], [0.0, 11.361, 0.0], [0.0, 0.0, 33.098]], "sites_fractional": [["Ge", 0.0296, 0.0242, 0.4448], ["Ge", 0.2315, 0.2529, 0.4294], ["Ge", 0.9791, 0.5084, 0.4226], ["Ge", 0.2973, 0.7805, 0.4367], ["Ge", 0.5204, 0.044, 0.42], ["Ge", 0.7559, 0.2223, 0.4202], ["Ge", 0.5386, 0.5271, 0.4346], ["Ge", 0.7147, 0.7662, 0.4423], ["Ge", 0.1114, 0.3749, 0.3847], ["Ge", 0.3704, 0.1479, 0.3833], ["Ge", 0.1418, 0.894, 0.3921], ["Ge", 0.3794, 0.6242, 0.3915], ["Ge", 0.6413, 0.3838, 0.3879], ["Ge", 0.8981, 0.1033, 0.3841], ["Ge", 0.6227, 0.8801, 0.3849], ["Ge", 0.8596, 0.6519, 0.3859], ["Ge", 0.9981, 0.2468, 0.3417], ["Ge", 0.2562, 0.0071, 0.3433], ["Ge", 0.0112, 0.7587, 0.3466], ["Ge", 0.2502, 0.5002, 0.3459], ["Ge", 0.5079, 0.2641, 0.3439], ["Ge", 0.7541, 0.9979, 0.3427], ["Ge", 0.4985, 0.7474, 0.3447], ["Ge", 0.7571, 0.5092, 0.3429], ["Ge", 0.125, 0.125, 0.3003], ["Ge", 0.375, 0.375, 0.3003], ["Ge", 0.125, 0.625, 0.3003], ["Ge", 0.375, 0.875, 0.3003], ["Ge", 0.625, 0.125, 0.3003], ["Ge", 0.875, 0.375, 0.3003], ["Ge", 0.625, 0.625, 0.3003], ["Ge", 0.875, 0.875, 0.3003], ["Ge", 0.0, 0.0, 0.2574], ["Ge", 0.25, 0.25, 0.2574], ["Ge", 0.0, 0.5, 0.2574], ["Ge", 0.25, 0.75, 0.2574], ["Ge", 0.5, 0.0, 0.2574], ["Ge", 0.75, 0.25, 0.2574], ["Ge", 0.5, 0.5, 0.2574], ["Ge", 0.75, 0.75, 0.2574], ["Ge", 0.125, 0.375, 0.2145], ["Ge", 0.375, 0.125, 0.2145], ["Ge", 0.125, 0.875, 0.2145], ["Ge", 0.375, 0.625, 0.2145], ["Ge", 0.625, 0.375, 0.2145], ["Ge", 0.875, 0.125, 0.2145], ["Ge", 0.625, 0.875, 0.2145], ["Ge", 0.875, 0.625, 0.2145], ["Ge", 0.0, 0.25, 0.1716], ["Ge", 0.25, 0.0, 0.1716], ["Ge", 0.0, 0.75, 0.1716], ["Ge", 0.25, 0.5, 0.1716], ["Ge", 0.5, 0.25, 0.1716], ["Ge", 0.75, 0.0, 0.1716], ["Ge", 0.5, 0.75, 0.1716], ["Ge", 0.75, 0.5, 0.1716], ["Ge", 0.125, 0.125, 0.1287], ["Ge", 0.375, 0.375, 0.1287], ["Ge", 0.125, 0.625, 0.1287], ["Ge", 0.375, 0.875, 0.1287], ["Ge", 0.625, 0.125, 0.1287], ["Ge", 0.875, 0.375, 0.1287], ["Ge", 0.625, 0.625, 0.1287], ["Ge", 0.875, 0.875, 0.1287], ["Ge", 0.9978, 0.0014, 0.0877], ["Ge", 0.2514, 0.2583, 0.0821], ["Ge", 0.0001, 0.5047, 0.0825], ["Ge", 0.2546, 0.7428, 0.0843], ["Ge", 0.498, 0.9983, 0.086], ["Ge", 0.7486, 0.2537, 0.0862], ["Ge", 0.495, 0.5007, 0.0846], ["Ge", 0.7476, 0.7493, 0.0853], ["Ge", 0.1276, 0.3896, 0.0351], ["Ge", 0.3784, 0.124, 0.0423], ["Ge", 0.1157, 0.8717, 0.0465], ["Ge", 0.3487, 0.5936, 0.0388], ["Ge", 0.6255, 0.3723, 0.0418], ["Ge", 0.8726, 0.1268, 0.0457], ["Ge", 0.609, 0.8623, 0.043], ["Ge", 0.8706, 0.6293, 0.0401], ["Ge", 0.0213, 0.22, 0.0016], ["Ge", 0.2345, 0.0032, 0.0065], ["Ge", 0.9582, 0.7957, 0.001], ["Ge", 0.1613, 0.4916, 0.9658], ["Ge", 0.5332, 0.2141, 0.9991], ["Ge", 0.7361, 0.002, 0.0088], ["Ge", 0.506, 0.7028, 0.0025], ["Ge", 0.7398, 0.5056, 0.9987], ["O", 0.2322, 0.3069, 0.7669], ["O", 0.2988, 0.3384, 0.466], ["O", 0.9998, 0.7719, 0.9518], ["Sc", 0.6885, 0.8488, 0.8053], ["Si", 0.326, 0.9393, 0.9218], ["O", 0.5744, 0.4072, 0.7573], ["O", 0.4293, 0.789, 0.4672], ["Sc", 0.5755, 0.0746, 0.912], ["Si", 0.1251, 0.217, 0.7653], ["O", 0.1951, 0.2354, 0.5489], ["O", 0.7208, 0.8788, 0.7469], ["Sc", 0.6669, 0.5366, 0.5209], ["Si", 0.396, 0.3581, 0.9329], ["O", 0.129, 0.8911, 0.8095], ["Sc", 0.4076, 0.3288, 0.7708], ["O", 0.0041, 0.8722, 0.8855], ["O", 0.4645, 0.0102, 0.4681], ["O", 0.9013, 0.2478, 0.8699], ["O", 0.0571, 0.5198, 0.583], ["O", 0.5905, 0.1418, 0.5477], ["O", 0.1318, 0.2484, 0.871], ["O", 0.7651, 0.7494, 0.6191], ["Si", 0.8695, 0.3469, 0.4954], ["Si", 0.0947, 0.538, 0.8325], ["O", 0.4746, 0.8931, 0.6699], ["O", 0.8485, 0.0736, 0.7312], ["O", 0.0649, 0.6637, 0.8539], ["Sc", 0.3566, 0.4218, 0.5141], ["Si", 0.3218, 0.2067, 0.5705], ["Sc", 0.9045, 0.605, 0.5949], ["O", 0.0015, 0.2278, 0.5937], ["O", 0.8131, 0.4789, 0.7901], ["O", 0.5985, 0.7633, 0.8569], ["O", 0.6607, 0.6592, 0.7855], ["O", 0.3048, 0.8996, 0.7573], ["Sc", 0.1219, 0.7365, 0.9085], ["O", 0.194, 0.5421, 0.5158], ["O", 0.1664, 0.4973, 0.7064], ["O", 0.0452, 0.2077, 0.7244], ["O", 0.8655, 0.8757, 0.6917], ["O", 0.0079, 0.7448, 0.6206], ["O", 0.994, 0.2486, 0.9496], ["O", 0.3033, 0.9114, 0.9702], ["O", 0.6329, 0.0986, 0.9786], ["O", 0.4487, 0.4796, 0.951], ["Si", 0.4797, 0.5976, 0.9244], ["O", 0.7683, 0.2249, 0.6011], ["O", 0.853, 0.7747, 0.4679], ["Sc", 0.8363, 0.7202, 0.728], ["O", 0.5536, 0.6409, 0.6346], ["Sc", 0.9121, 0.3814, 0.9181], ["O", 0.7712, 0.532, 0.6218], ["O", 0.3488, 0.3301, 0.6874], ["O", 0.9883, 0.3055, 0.5187], ["Si", 0.5104, 0.0358, 0.5643], ["Si", 0.3618, 0.4865, 0.8559], ["O", 0.9125, 0.1562, 0.6624], ["Sc", 0.8594, 0.8968, 0.917], ["Si", 0.1836, 0.5617, 0.567], ["O", 0.4283, 0.7145, 0.7274], ["Si", 0.2329, 0.9713, 0.7923], ["O", 0.0227, 0.2444, 0.7999], ["O", 0.8282, 0.9337, 0.8293], ["O", 0.5205, 0.1306, 0.8608], ["Si", 0.0195, 0.2907, 0.8456], ["Sc", 0.4597, 0.4989, 0.6119], ["O", 0.1787, 0.0876, 0.7734], ["O", 0.2162, 0.6247, 0.9499], ["O", 0.7573, 0.7645, 0.915], ["O", 0.2596, 0.345, 0.9495], ["O", 0.4649, 0.9368, 0.9083], ["O", 0.6758, 0.0107, 0.6791], ["Si", 0.4139, 0.2532, 0.6521], ["O", 0.5046, 0.4871, 0.4853], ["O", 0.7767, 0.6119, 0.8555], ["O", 0.2739, 0.0697, 0.9155], ["Sc", 0.7987, 0.1097, 0.845], ["O", 0.1075, 0.9155, 0.5865], ["O", 0.0398, 0.4822, 0.9339], ["Sc", 0.4297, 0.8252, 0.8509], ["O", 0.0852, 0.5387, 0.784], ["O", 0.3836, 0.7233, 0.8031], ["Si", 0.3052, 0.4682, 0.6978], ["Si", 0.7701, 0.9683, 0.7134], ["O", 0.8262, 0.3005, 0.7202], ["O", 0.8277, 0.2389, 0.4673], ["O", 0.6334, 0.1393, 0.4356], ["Si", 0.3275, 0.7588, 0.759], ["Sc", 0.6288, 0.2915, 0.5739], ["Si", 0.1459, 0.7888, 0.609], ["O", 0.9018, 0.459, 0.4666], ["O", 0.9024, 0.0205, 0.599], ["O", 0.3096, 0.4982, 0.5757], ["Sc", 0.9835, 0.8254, 0.8288], ["O", 0.3904, 0.371, 0.8846], ["O", 0.7426, 0.0378, 0.9014], ["O", 0.4528, 0.1649, 0.7847], ["Si", 0.9086, 0.192, 0.7106], ["O", 0.0056, 0.435, 0.8502], ["Sc", 0.8794, 0.8627, 0.634], ["Si", 0.6967, 0.6393, 0.6434], ["Si", 0.8897, 0.7489, 0.5143], ["Si", 0.8879, 0.1672, 0.6152], ["O", 0.3108, 0.228, 0.6188], ["Si", 0.6858, 0.6825, 0.8848], ["O", 0.1334, 0.1106, 0.9841], ["O", 0.1015, 0.5857, 0.4435], ["O", 0.1947, 0.703, 0.5733], ["O", 0.4359, 0.4676, 0.8156], ["O", 0.6584, 0.6203, 0.4555], ["O", 0.224, 0.4979, 0.8477], ["Si", 0.5431, 0.0093, 0.6579], ["O", 0.3532, 0.5492, 0.6606], ["O", 0.8058, 0.6563, 0.5389], ["O", 0.5057, 0.9128, 0.538], ["O", 0.4128, 0.2964, 0.5489], ["O", 0.5439, 0.9475, 0.814], ["O", 0.9887, 0.6451, 0.7201], ["O", 0.0141, 0.68, 0.5128], ["O", 0.9163, 0.8695, 0.5402], ["Si", 0.7818, 0.605, 0.8062], ["O", 0.1389, 0.1412, 0.4493], ["O", 0.7233, 0.6501, 0.6909], ["O", 0.6439, 0.851, 0.4811], ["O", 0.76, 0.3872, 0.5245], ["O", 0.7285, 0.1992, 0.8051], ["Sc", 0.7322, 0.3368, 0.7686], ["O", 0.2722, 0.8333, 0.894], ["O", 0.3716, 0.4911, 0.7397], ["O", 0.5612, 0.0062, 0.609], ["O", 0.8688, 0.716, 0.7926], ["O", 0.79, 0.4351, 0.9552], ["Si", 0.9947, 0.9693, 0.563], ["Sc", 0.4023, 0.7393, 0.6673], ["O", 0.6115, 0.5806, 0.9075], ["Si", 0.1272, 0.6402, 0.4875], ["O", 0.2045, 0.6971, 0.7463], ["O", 0.4631, 0.7164, 0.9506], ["O", 0.8504, 0.9178, 0.9819], ["O", 0.4807, 0.2464, 0.9472], ["O", 0.399, 0.6037, 0.8831], ["Si", 0.4682, 0.0714, 0.8199], ["Sc", 0.1658, 0.1969, 0.9244], ["O", 0.4749, 0.1337, 0.6688], ["O", 0.5129, 0.3327, 0.6276], ["O", 0.6348, 0.6187, 0.9906], ["O", 0.2428, 0.7926, 0.6434], ["Sc", 0.5077, 0.5693, 0.7681], ["O", 0.5725, 0.4772, 0.564], ["O", 0.3707, 0.0743, 0.5649], ["Si", 0.5091, 0.8898, 0.4901], ["Si", 0.0547, 0.2158, 0.5488], ["Si", 0.1085, 0.5926, 0.7386], ["O", 0.0282, 0.0791, 0.5346], ["O", 0.2082, 0.7531, 0.4794], ["O", 0.3377, 0.9979, 0.8273]]}, "structure_after_r2scan": {"lattice_angstrom": [[11.361, 0.0, 0.0], [0.0, 11.361, 0.0], [0.0, 0.0, 33.098]], "sites_fractional": [["Ge", 0.0293, 0.0223, 0.4476], ["Ge", 0.2312, 0.2477, 0.4316], ["Ge", 0.9802, 0.5018, 0.4247], ["Ge", 0.2955, 0.7792, 0.4369], ["Ge", 0.521, 0.0414, 0.422], ["Ge", 0.7556, 0.2187, 0.4206], ["Ge", 0.537, 0.5234, 0.4353], ["Ge", 0.708, 0.7654, 0.4453], ["Ge", 0.1131, 0.3695, 0.3849], ["Ge", 0.3703, 0.1438, 0.3838], ["Ge", 0.1397, 0.8951, 0.3931], ["Ge", 0.3779, 0.6213, 0.3927], ["Ge", 0.6402, 0.3811, 0.3891], ["Ge", 0.8998, 0.0994, 0.3855], ["Ge", 0.6248, 0.8757, 0.3853], ["Ge", 0.8679, 0.642, 0.3843], ["Ge", 0.9947, 0.2442, 0.3421], ["Ge", 0.2538, 0.0044, 0.3437], ["Ge", 0.0124, 0.7607, 0.3469], ["Ge", 0.249, 0.4994, 0.3463], ["Ge", 0.507, 0.2621, 0.3444], ["Ge", 0.7549, 0.999, 0.3433], ["Ge", 0.4966, 0.7448, 0.3451], ["Ge", 0.754, 0.5068, 0.3431], ["Ge", 0.125, 0.125, 0.3003], ["Ge", 0.375, 0.375, 0.3003], ["Ge", 0.125, 0.625, 0.3003], ["Ge", 0.375, 0.875, 0.3003], ["Ge", 0.625, 0.125, 0.3003], ["Ge", 0.875, 0.375, 0.3003], ["Ge", 0.625, 0.625, 0.3003], ["Ge", 0.875, 0.875, 0.3003], ["Ge", 0.0, 0.0, 0.2574], ["Ge", 0.25, 0.25, 0.2574], ["Ge", 0.0, 0.5, 0.2574], ["Ge", 0.25, 0.75, 0.2574], ["Ge", 0.5, 0.0, 0.2574], ["Ge", 0.75, 0.25, 0.2574], ["Ge", 0.5, 0.5, 0.2574], ["Ge", 0.75, 0.75, 0.2574], ["Ge", 0.125, 0.375, 0.2145], ["Ge", 0.375, 0.125, 0.2145], ["Ge", 0.125, 0.875, 0.2145], ["Ge", 0.375, 0.625, 0.2145], ["Ge", 0.625, 0.375, 0.2145], ["Ge", 0.875, 0.125, 0.2145], ["Ge", 0.625, 0.875, 0.2145], ["Ge", 0.875, 0.625, 0.2145], ["Ge", 0.0, 0.25, 0.1716], ["Ge", 0.25, 0.0, 0.1716], ["Ge", 0.0, 0.75, 0.1716], ["Ge", 0.25, 0.5, 0.1716], ["Ge", 0.5, 0.25, 0.1716], ["Ge", 0.75, 0.0, 0.1716], ["Ge", 0.5, 0.75, 0.1716], ["Ge", 0.75, 0.5, 0.1716], ["Ge", 0.125, 0.125, 0.1287], ["Ge", 0.375, 0.375, 0.1287], ["Ge", 0.125, 0.625, 0.1287], ["Ge", 0.375, 0.875, 0.1287], ["Ge", 0.625, 0.125, 0.1287], ["Ge", 0.875, 0.375, 0.1287], ["Ge", 0.625, 0.625, 0.1287], ["Ge", 0.875, 0.875, 0.1287], ["Ge", 0.9968, 0.0016, 0.0885], ["Ge", 0.2499, 0.2583, 0.0828], ["Ge", 1.0, 0.5045, 0.0827], ["Ge", 0.2519, 0.7436, 0.0846], ["Ge", 0.5, 0.9971, 0.0861], ["Ge", 0.7485, 0.2516, 0.0867], ["Ge", 0.4923, 0.5016, 0.0848], ["Ge", 0.7459, 0.7486, 0.0853], ["Ge", 0.1248, 0.3853, 0.0352], ["Ge", 0.3742, 0.1203, 0.0437], ["Ge", 0.1091, 0.8693, 0.0468], ["Ge", 0.3413, 0.5915, 0.0392], ["Ge", 0.6216, 0.3695, 0.0432], ["Ge", 0.8684, 0.1207, 0.0458], ["Ge", 0.6073, 0.8595, 0.0417], ["Ge", 0.867, 0.6271, 0.04], ["Ge", 0.0153, 0.2144, 0.0029], ["Ge", 0.2304, 0.9999, 0.0084], ["Ge", 0.9547, 0.7916, 1.0], ["Ge", 0.16, 0.4755, 0.9654], ["Ge", 0.5285, 0.2098, 0.0015], ["Ge", 0.7392, 0.9937, 0.0072], ["Ge", 0.5001, 0.6978, 0.0038], ["Ge", 0.7333, 0.501, 0.0001], ["O", 0.2262, 0.3008, 0.7674], ["O", 0.2973, 0.3348, 0.468], ["O", 0.0301, 0.7384, 0.9598], ["Sc", 0.6865, 0.839, 0.8081], ["Si", 0.3199, 0.9365, 0.9225], ["O", 0.5676, 0.4057, 0.7557], ["O", 0.4261, 0.7869, 0.4683], ["Sc", 0.5626, 0.0797, 0.9159], ["Si", 0.1178, 0.2122, 0.7669], ["O", 0.1923, 0.2315, 0.5508], ["O", 0.7233, 0.876, 0.7504], ["Sc", 0.6647, 0.5306, 0.5215], ["Si", 0.3888, 0.35, 0.9336], ["O", 0.1289, 0.8877, 0.8159], ["Sc", 0.4013, 0.3234, 0.7694], ["O", 0.9975, 0.8554, 0.8907], ["O", 0.465, 0.0084, 0.4702], ["O", 0.8725, 0.2485, 0.8679], ["O", 0.0569, 0.5129, 0.5827], ["O", 0.5863, 0.1342, 0.5506], ["O", 0.1004, 0.2354, 0.8735], ["O", 0.7655, 0.7453, 0.6207], ["Si", 0.8683, 0.3426, 0.4964], ["Si", 0.0894, 0.5284, 0.8334], ["O", 0.4656, 0.8915, 0.6733], ["O", 0.8466, 0.0677, 0.7318], ["O", 0.0627, 0.6553, 0.8545], ["Sc", 0.3578, 0.4186, 0.5155], ["Si", 0.3188, 0.2041, 0.5725], ["Sc", 0.9031, 0.5965, 0.5958], ["O", 0.997, 0.2208, 0.5945], ["O", 0.8091, 0.4791, 0.7879], ["O", 0.5936, 0.7575, 0.8596], ["O", 0.6537, 0.6559, 0.7871], ["O", 0.2977, 0.897, 0.7609], ["Sc", 0.1237, 0.7256, 0.9098], ["O", 0.196, 0.5424, 0.516], ["O", 0.1605, 0.4968, 0.707], ["O", 0.0437, 0.1965, 0.725], ["O", 0.8567, 0.8685, 0.6922], ["O", 0.0063, 0.7326, 0.6226], ["O", 0.9768, 0.2275, 0.951], ["O", 0.2969, 0.9102, 0.9709], ["O", 0.6266, 0.0947, 0.9815], ["O", 0.4419, 0.4704, 0.9521], ["Si", 0.4704, 0.5899, 0.9256], ["O", 0.7638, 0.221, 0.6031], ["O", 0.849, 0.7686, 0.469], ["Sc", 0.8294, 0.7156, 0.7301], ["O", 0.5518, 0.6391, 0.6353], ["Sc", 0.8986, 0.3657, 0.9209], ["O", 0.7679, 0.5277, 0.623], ["O", 0.3458, 0.3272, 0.6897], ["O", 0.9863, 0.2997, 0.5199], ["Si", 0.5047, 0.0295, 0.5669], ["Si", 0.3565, 0.4769, 0.8562], ["O", 0.9111, 0.1425, 0.6625], ["Sc", 0.8366, 0.9041, 0.908], ["Si", 0.1824, 0.5579, 0.5671], ["O", 0.4208, 0.7117, 0.7291], ["Si", 0.2293, 0.969, 0.7966], ["O", 0.0122, 0.2464, 0.7994], ["O", 0.8136, 0.9289, 0.8411], ["O", 0.5449, 0.1223, 0.8582], ["Si", 0.9964, 0.2856, 0.8455], ["Sc", 0.4582, 0.4967, 0.6128], ["O", 0.1697, 0.0846, 0.7794], ["O", 0.2211, 0.5942, 0.9415], ["O", 0.7576, 0.7557, 0.9156], ["O", 0.2521, 0.3334, 0.9496], ["O", 0.4594, 0.9388, 0.9098], ["O", 0.6669, 0.007, 0.6826], ["Si", 0.4101, 0.2515, 0.6537], ["O", 0.5054, 0.4817, 0.4862], ["O", 0.7642, 0.5971, 0.8567], ["O", 0.2649, 0.0651, 0.9151], ["Sc", 0.7525, 0.1168, 0.8461], ["O", 0.0973, 0.9088, 0.5899], ["O", 0.0254, 0.4586, 0.9417], ["Sc", 0.426, 0.8195, 0.8524], ["O", 0.0813, 0.5296, 0.7849], ["O", 0.378, 0.7188, 0.8051], ["Si", 0.2993, 0.4658, 0.6989], ["Si", 0.7658, 0.9631, 0.7148], ["O", 0.8277, 0.2953, 0.7175], ["O", 0.8289, 0.2361, 0.4675], ["O", 0.6342, 0.1354, 0.4373], ["Si", 0.3213, 0.756, 0.7612], ["Sc", 0.6247, 0.2865, 0.5749], ["Si", 0.1415, 0.7812, 0.6107], ["O", 0.9013, 0.4572, 0.4687], ["O", 0.8945, 0.0155, 0.5984], ["O", 0.3082, 0.4949, 0.5764], ["Sc", 0.9827, 0.8177, 0.8332], ["O", 0.3851, 0.3612, 0.8852], ["O", 0.7275, 0.0484, 0.907], ["O", 0.4486, 0.1607, 0.786], ["Si", 0.9076, 0.1835, 0.7102], ["O", 0.996, 0.4303, 0.8515], ["Sc", 0.8817, 0.8574, 0.6347], ["Si", 0.6948, 0.6362, 0.6444], ["Si", 0.8874, 0.7414, 0.5151], ["Si", 0.8831, 0.16, 0.6157], ["O", 0.3064, 0.2281, 0.6206], ["Si", 0.6803, 0.6738, 0.8869], ["O", 0.1318, 0.1092, 0.9864], ["O", 0.1016, 0.5823, 0.4441], ["O", 0.1918, 0.6992, 0.5742], ["O", 0.4301, 0.458, 0.8158], ["O", 0.6563, 0.6169, 0.456], ["O", 0.2178, 0.4849, 0.8487], ["Si", 0.5361, 0.0056, 0.6604], ["O", 0.3515, 0.5449, 0.662], ["O", 0.8047, 0.6489, 0.54], ["O", 0.4967, 0.9074, 0.5403], ["O", 0.4115, 0.2924, 0.551], ["O", 0.5416, 0.9392, 0.8138], ["O", 0.983, 0.6438, 0.7235], ["O", 0.0124, 0.6743, 0.5131], ["O", 0.9137, 0.8616, 0.5414], ["Si", 0.7744, 0.5997, 0.8076], ["O", 0.1391, 0.1384, 0.4526], ["O", 0.718, 0.6459, 0.6922], ["O", 0.6394, 0.846, 0.4849], ["O", 0.7584, 0.3813, 0.5254], ["O", 0.7213, 0.1992, 0.7993], ["Sc", 0.7287, 0.3375, 0.7642], ["O", 0.2719, 0.827, 0.8952], ["O", 0.3614, 0.489, 0.7415], ["O", 0.5548, 0.9983, 0.6116], ["O", 0.859, 0.7163, 0.7972], ["O", 0.7749, 0.423, 0.9569], ["Si", 0.9895, 0.9637, 0.5637], ["Sc", 0.3988, 0.7359, 0.6686], ["O", 0.6049, 0.5756, 0.9109], ["Si", 0.1269, 0.6391, 0.4878], ["O", 0.1977, 0.6944, 0.7494], ["O", 0.4532, 0.7083, 0.9519], ["O", 0.8509, 0.9105, 0.9774], ["O", 0.4734, 0.2389, 0.9487], ["O", 0.3963, 0.5936, 0.8829], ["Si", 0.4705, 0.0648, 0.8198], ["Sc", 0.1512, 0.1868, 0.9255], ["O", 0.4697, 0.1316, 0.6705], ["O", 0.5093, 0.3304, 0.6293], ["O", 0.6301, 0.616, 0.9931], ["O", 0.2385, 0.7863, 0.645], ["Sc", 0.5006, 0.5646, 0.7686], ["O", 0.5703, 0.4723, 0.5649], ["O", 0.3659, 0.0707, 0.5679], ["Si", 0.504, 0.8865, 0.4922], ["Si", 0.0524, 0.2099, 0.55], ["Si", 0.1037, 0.5891, 0.7404], ["O", 0.0282, 0.0724, 0.5358], ["O", 0.203, 0.755, 0.4793], ["O", 0.3392, 0.9962, 0.8303]]}, "definitions": "The barrier for holes is the channel's valence edge less the insulator's, and that for electrons is the insulator's conduction edge less the channel's. By our own rule, the glass's valence edge passes over one filled level for every 20 anions, which in oxides usually puts it 0.2 to 0.7 eV under the highest, and with nitrogen can put it further. Its conduction edge passes over up to as many empty levels that are spread over fewer than ten atoms.", "run_times": ["r²SCAN and HSE06 on the channel's crystal in our DFT code (8 atoms): 44 s on 16 vCPUs (Intel Xeon).", "melt, quench and vibrations of the glass with PET-MAD, 6 runs (112 atoms): 978 to 3,005 s each on 4 vCPUs (AMD EPYC, Intel Xeon).", "r²SCAN relaxation of the glass in our DFT code, 6 runs (112 atoms): 117 to 459 s each on 16 vCPUs (AMD EPYC).", "levels of the glass in our DFT code, once with HSE06 and twice with dielectric-dependent PBE0, 6 runs (112 atoms): 226 to 379 s each on 16 vCPUs (AMD EPYC, Intel Xeon).", "melt and quench of the insulator on the channel with PET-MAD, 10 runs (244 atoms): 617 to 1,587 s each on 16 vCPUs (AMD EPYC, Intel Xeon).", "r²SCAN relaxation of the stack in our DFT code, 10 runs (244 atoms): 232 to 1,167 s each on 16 vCPUs (AMD EPYC, Intel Xeon)."]}